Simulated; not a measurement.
{"formula": "YAl3", "space_group": "Pm-3m", "property": "optical response and colour of a metal", "method": {"name": "r²SCAN", "program": "dft", "known_error": "In our tests on 21 metals, its reflectance near 633 nm missed the measured one by 4 percentage points in the median, but by 19 to 28 in copper, TiN and AuAl₂, and in an earlier test by 38 in VN."}, "notes": ["The spectrum is that of independent particles, without local fields or spin–orbit coupling. The free electrons' damping isn't calculated, but taken as 0.1 eV. The transitions between bands are smeared by 0.1 eV, and their lifetimes, which would smooth peaks and dips, are left out.", "A reflectance is a flat surface's at normal incidence, and the colour is that of its mirror reflection in daylight. They and ε are means over polarisations. The film is free-standing and has that mean ε, and the sunlight is AM1.5G. The sphere is far smaller than the wavelength, and a value for a range is a mean over photon energy.", "The lowest plasmon is taken as the first energy at which ε₁ rises through zero with an ε₂ under 2, or under 5 if that zero is sharp. The strongest peak of energy loss can lie far higher. Over 8 eV ε₁ often grazes zero, so the plasmon can be many eV wide, and another zero could have counted. Its energy hasn't been tested against measurement."], "caution": "The crystal's structure or ground state is in some doubt; see the notes after the results.", "values": {"unscreened_plasma_energy_of_free_electrons_eV": 5.95, "lowest_plasmon_eV": 14.94, "interband_onset_eV": null, "reflectance_percent": {"450 nm": 66, "550 nm": 62, "633 nm": 60, "650 nm": 60}, "permittivity_at_633_nm": {"ε1": 7.6, "ε2": 35}, "interband_ε2": {"0.5 eV": 3.4, "0.75 eV": 6.5, "1 eV": 12, "1.25 eV": 15, "1.5 eV": 16, "2 eV": 34, "3 eV": 20, "5 eV": 9.0}, "colour_CIELAB": {"L*": 83, "a*": -2, "b*": -4, "C*": 4}, "sunlight_absorbed_by_an_opaque_piece_percent": 40, "daylight_through_a_10_nm_film_percent": 11, "absorption_of_a_small_sphere_in_water_um2_per_um3": {"400 to 700 nm": 8.6, "700 to 1350 nm": 5.2}, "mean_interband_ε2_from_800_to_2500_nm": 11}, "structure": {"cell": {"a": 4.244}, "sites": [["Y", "1a", 0, 0, 0], ["Al", "3c", 0, 0.5, 0.5]], "relaxed_in": "r²SCAN", "starting_structure": "a calculated one from the Materials Project"}, "ground_state": {"method": "r²SCAN", "program": "dft", "energy_above_hull_meV_per_atom": 29, "magnetic_order": "none"}, "notes_on_the_results": {"notes": ["The mean ε₁ first rises through zero at 1.07 eV, but with an ε₂ of 16 that is too damped to count as a plasmon. The lowest zero that is sharp, or has little loss, is the plasmon at 14.94 eV.", "Up to 8 eV, the mean ε₂ of the transitions between bands has a local peak of 37 at 2.3 eV. It is already over 1 at 0.3 eV, the lowest energy that is looked at, so no onset is given. A clear window, in which it stays under 1 just above the plasmon, is looked for only where the plasmon lies under 5 eV.", "Between 0.5 and 5 eV, a small sphere of it in water absorbs with its most prominent peak at 1.01 eV, where its cross-section for each volume is 6.9 μm² per μm³ and ε is −3.1 + 16i. By 5 eV that cross-section has risen further, to 57. The sphere's plasmon needs ε₁ near −3.5 and a small ε₂.", "The remaining notes are on the crystal's structure and ground state.", "The crystal lies 29 meV per atom above another structure of this formula, one from the Materials Project in space group P6_3/mmc."]}, "run_times": {"this_property": ["r²SCAN single point with independent-particle optics (4 atoms, 686 k-points, 28 empty bands): 21 s on 4 vCPUs (Intel Xeon)."]}}